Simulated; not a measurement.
{"material": "amorphous SiO₂/largely crystalline HfO₂ with an oxide layer of 50% Tm and 50% Y", "family": "dipole layers between amorphous silica and largely crystalline hafnia", "design": {"dopant": "Y", "codopant": "Tm", "share": 50}, "added_cations_1e14_per_cm2": {"Tm": 3.63, "Y": 3.63}, "method": "Learned potentials made this structure. NEP89 quenched the two films, and PET-MAD relaxed them, and then, with every mass set to 25 u, melted the middle of the stack at 5000 K, held it at 3200 K for 4.5 ps, cooled it to 1400 K in 9 ps and then to 100 K, and relaxed it. r²SCAN in our DFT code at 500 eV (PAW, Γ point, dipole correction) then relaxed it for up to 12 steps, towards 0.12 eV/Å. Atoms tagged 0 stayed where the potentials put them, and those tagged 2 moved as one body. The undoped stacks' and crystalline oxides' values were calculated beforehand in our DFT code, with the same PAW files. A threshold shift is the vacuum step of a blank, which is the same stack with a layer of HfO₂, less this stack's. The learned potential is poor for open 4f shells, so it melted Lu in place of Tm, and only the DFT relaxation tells the two apart. There Tm is trivalent, with its 4f electrons held in the core, so their levels are left out of the gap.", "check_against_measurements": "This method missed its check: for six elements, differences between mean shifts were 0.32 V off, where 0.25 was allowed and predicting no change gives 0.44. That supports a large change's direction, and not its size. The other quantities are unchecked. No measured shift was compared for Tm. Measured with Y alone, in other stacks: −0.14 V for 0.1 nm of its oxide, and −0.22 V for 0.7 nm (Zheng et al., IEEE Transactions on Electron Devices, 2022).", "limits": "There is no silicon channel, gate metal or fixed charge, and the layer was put at the interface by hand. The potentials have no explicit long-range electrostatics. PET-MAD's energies favour large dipoles more than r²SCAN's do, so it probably exaggerates differences between layers. The slab's free faces can set its gap. The melt's height is fixed by an assumed volume for each oxide, which the added thickness mostly repeats.", "note": "This is one small glass. Its step scatters from glass to glass by 0.6 to 1.2 V, depending on the layer, so only the mean of many is a prediction. A state's shares are as our DFT code divides it among the atoms, and another division would give other shares.", "caution": "Some of these results are doubtful; see the notes after them.", "zero_of_the_shifts": "The blank only adds HfO₂ to HfO₂, which should shift nothing, yet its vacuum step lies 0.26 ± 0.05 V from that of the stack with no layer, for an unknown cause. So the zero of these shifts is unsure by about that much, and those from the blank were mostly more negative than the measured ones.", "threshold_shift_of_all_cells_V": {"mean": -0.305, "standard_error": 0.077, "cells": 127, "mean_from_the_stack_with_no_layer": -0.043}, "r2SCAN": {"vacuum_step_hafnia_less_silica_eV": -1.59, "slab_gap_eV": 4.327, "highest_filled_state_shares": {"O": 0.95, "Si": 0.01, "Hf": 0.04, "Tm": 0.0, "Y": 0.01}, "lowest_empty_state_shares": {"O": 0.39, "Si": 0.0, "Hf": 0.6, "Tm": 0.0, "Y": 0.0}, "threshold_shift_V": 1.043, "largest_force_left_eV_per_angstrom": 0.1, "dopants": {"Tm": {"effective_coordination_number": 4.12, "oxygen_bond_angstrom": 2.143, "share_of_its_oxygens_on_Si": 0.8, "share_of_its_oxygens_on_Hf": 0.27}, "Y": {"effective_coordination_number": 6.06, "oxygen_bond_angstrom": 2.315, "share_of_its_oxygens_on_Si": 0.3, "share_of_its_oxygens_on_Hf": 0.85}}, "Si_O_Si_bridges": 39, "oxygens_on_one_Si": 19, "O_O_bonds": 0}, "structure_from_the_learned_potentials": {"cell_angstrom": [10.5, 10.5, 29.0], "elements": "O O Si Si O O O O O Si O O O Si Si Si O O Si O Si O O Si O Si O Si O O O O O O O Si Si O Si O Si Si Si O O O Si Si O Si O O O O Si O O Si O O O O O O Si O O O O O Si O Hf O O O O Hf Hf Hf O O O O O Hf O Hf O Hf O O O O Hf Hf O O Hf O O O Hf Hf Hf O O O O Hf O O Hf O O Hf Hf O O O O O O O O Hf O Hf O O O O Hf O O O Hf Hf O Hf O O Hf O O O O O Tm O O Tm Tm O O O O Y O Y Tm Y O Y", "tags": "01011100010100111110101100111011011000000010000101000001101110110101001122121222111121212111222212121112122211222112112212211112111212212221121211111111111111111111", "positions_angstrom": [[4.548, 9.423, 6.202], [9.862, 3.637, 9.205], [1.286, 8.733, 8.811], [0.744, 1.008, 9.898], [2.116, 10.209, 13.778], [1.639, 1.746, 10.98], [8.358, 1.677, 8.372], [8.595, 7.397, 7.666], [8.01, 4.345, 7.477], [4.242, 6.547, 10.194], [7.079, 8.586, 5.712], [9.702, 1.142, 10.614], [4.397, 6.359, 8.589], [4.321, 5.8, 7.092], [0.02, 9.054, 16.754], [4.95, 9.581, 10.734], [8.889, 8.372, 10.214], [4.811, 6.781, 13.612], [9.717, 4.594, 10.49], [0.946, 1.65, 8.354], [9.342, 7.239, 9.129], [2.76, 8.645, 8.124], [6.088, 1.563, 9.628], [3.443, 0.191, 14.546], [8.089, 6.135, 5.486], [7.242, 4.876, 6.133], [6.565, 9.477, 10.39], [4.452, 1.716, 9.638], [4.93, 10.048, 12.258], [6.336, 0.711, 5.23], [4.294, 8.129, 10.527], [8.846, 9.175, 17.45], [6.229, 2.314, 7.27], [5.382, 5.84, 11.133], [1.572, 7.015, 12.8], [0.662, 1.818, 6.743], [0.393, 9.435, 6.136], [3.767, 2.085, 8.204], [6.037, 2.273, 5.672], [2.039, 2.406, 6.168], [8.977, 3.139, 7.941], [6.831, 1.205, 8.27], [9.126, 1.97, 11.907], [0.237, 0.528, 5.837], [6.647, 10.227, 7.649], [4.456, 2.57, 5.531], [3.451, 2.866, 6.787], [7.729, 8.765, 11.28], [1.895, 8.942, 5.694], [1.864, 5.679, 11.928], [9.952, 2.892, 6.658], [6.951, 3.549, 5.16], [3.434, 4.455, 7.069], [9.718, 8.455, 5.543], [8.378, 7.651, 6.078], [4.21, 2.761, 10.8], [2.489, 4.49, 12.817], [3.227, 8.516, 6.55], [7.589, 1.886, 12.57], [0.522, 5.13, 11.194], [10.03, 1.596, 13.204], [3.613, 6.975, 6.222], [6.86, 5.357, 13.446], [9.03, 3.633, 11.661], [6.135, 9.835, 6.152], [8.898, 5.867, 9.892], [0.512, 7.299, 8.988], [8.32, 9.716, 12.486], [0.296, 9.447, 7.749], [5.799, 5.492, 6.526], [5.995, 6.391, 12.55], [1.14, 9.869, 9.994], [1.559, 0.162, 22.31], [5.394, 8.916, 21.831], [6.464, 7.064, 20.063], [0.191, 0.166, 23.783], [1.36, 7.098, 20.261], [9.396, 1.912, 23.41], [1.558, 7.162, 22.309], [9.396, 8.91, 23.413], [4.427, 9.388, 14.713], [4.003, 6.606, 18.959], [6.365, 0.412, 15.581], [6.359, 5.154, 17.84], [5.439, 7.165, 23.789], [7.988, 0.191, 18.589], [8.251, 0.162, 23.838], [5.407, 5.363, 19.658], [2.671, 1.912, 22.026], [0.089, 5.651, 19.701], [4.065, 0.606, 19.055], [4.042, 3.66, 19.679], [0.192, 7.165, 23.783], [8.251, 3.662, 23.837], [4.143, 8.91, 23.414], [6.808, 7.162, 22.315], [4.237, 1.506, 13.959], [0.144, 5.418, 21.826], [5.753, 9.08, 16.348], [7.919, 1.912, 22.027], [2.383, 8.837, 19.021], [9.368, 7.361, 19.866], [7.866, 3.679, 17.796], [1.558, 3.662, 22.309], [2.523, 10.467, 17.822], [8.25, 7.161, 23.84], [5.439, 0.164, 23.788], [7.92, 5.413, 22.026], [6.642, 3.644, 20.126], [5.365, 1.975, 19.733], [7.922, 8.911, 22.027], [5.44, 3.664, 23.789], [4.143, 5.411, 23.415], [1.541, 5.393, 18.142], [3.38, 6.51, 16.003], [4.144, 1.911, 23.416], [5.076, 2.094, 16.094], [6.57, 7.329, 16.153], [0.144, 8.916, 21.826], [5.393, 5.417, 21.832], [4.109, 8.893, 17.394], [0.191, 3.663, 23.781], [2.998, 3.663, 23.837], [5.928, 3.408, 14.976], [1.386, 0.204, 20.249], [0.187, 1.683, 19.662], [1.668, 1.954, 18.193], [6.808, 0.161, 22.316], [6.642, 0.42, 20.154], [0.974, 3.648, 20.062], [0.277, 7.649, 17.693], [2.999, 0.162, 23.838], [2.46, 7.257, 17.65], [0.144, 1.917, 21.824], [2.672, 8.912, 22.023], [9.358, 10.442, 19.947], [9.395, 5.412, 23.411], [6.807, 3.662, 22.315], [5.392, 1.917, 21.831], [2.566, 3.705, 18.353], [10.051, 9.347, 15.222], [2.998, 7.162, 23.836], [0.3, 8.857, 19.684], [2.671, 5.412, 22.025], [9.022, 5.111, 18.545], [2.804, 6.019, 10.636], [8.982, 2.059, 18.509], [1.8, 8.863, 16.315], [7.816, 3.637, 13.968], [0.458, 10.271, 17.852], [6.516, 9.215, 18.249], [2.946, 2.555, 12.333], [10.439, 10.054, 13.369], [3.34, 0.797, 16.098], [3.888, 3.543, 16.85], [4.073, 0.133, 9.866], [6.313, 2.053, 17.83], [4.76, 8.783, 19.596], [7.023, 7.572, 12.12], [7.911, 7.19, 18.231], [6.471, 0.283, 13.366], [2.898, 7.775, 14.274], [8.4, 3.785, 15.967], [5.345, 5.57, 15.571]]}, "structure_after_r2SCAN": {"cell_angstrom": [10.5, 10.5, 29.0], "elements": "O O Si Si O O O O O Si O O O Si Si Si O O Si O Si O O Si O Si O Si O O O O O O O Si Si O Si O Si Si Si O O O Si Si O Si O O O O Si O O Si O O O O O O Si O O O O O Si O Hf O O O O Hf Hf Hf O O O O O Hf O Hf O Hf O O O O Hf Hf O O Hf O O O Hf Hf Hf O O O O Hf O O Hf O O Hf Hf O O O O O O O O Hf O Hf O O O O Hf O O O Hf Hf O Hf O O Hf O O O O O Tm O O Tm Tm O O O O Y O Y Tm Y O Y", "tags": "01011100010100111110101100111011011000000010000101000001101110110101001122121222111121212111222212121112122211222112112212211112111212212221121211111111111111111111", "positions_angstrom": [[4.548, 9.423, 6.202], [9.911, 3.659, 9.148], [1.286, 8.733, 8.811], [0.708, 0.982, 9.858], [2.214, 10.733, 13.55], [1.51, 1.702, 11.009], [8.358, 1.677, 8.372], [8.595, 7.397, 7.666], [8.01, 4.345, 7.477], [4.322, 6.473, 10.193], [7.079, 8.586, 5.712], [9.652, 1.085, 10.528], [4.397, 6.359, 8.589], [4.321, 5.8, 7.092], [0.255, 9.016, 16.432], [4.868, 9.514, 10.653], [8.898, 8.417, 10.137], [4.942, 6.676, 13.452], [9.77, 4.627, 10.417], [0.946, 1.65, 8.354], [9.352, 7.248, 9.106], [2.76, 8.645, 8.124], [6.08, 1.53, 9.63], [3.603, 0.231, 14.359], [8.089, 6.135, 5.486], [7.242, 4.876, 6.133], [6.501, 9.396, 10.399], [4.436, 1.631, 9.609], [4.762, 10.144, 12.108], [6.336, 0.711, 5.23], [4.205, 8.05, 10.571], [9.088, 9.126, 17.121], [6.229, 2.314, 7.27], [5.624, 5.877, 10.978], [1.699, 6.947, 12.682], [0.662, 1.818, 6.743], [0.393, 9.435, 6.136], [3.767, 2.085, 8.204], [6.037, 2.273, 5.672], [2.039, 2.406, 6.168], [8.977, 3.139, 7.941], [6.831, 1.205, 8.27], [9.045, 1.993, 11.736], [0.237, 0.528, 5.837], [6.647, 10.227, 7.649], [4.456, 2.57, 5.531], [3.451, 2.866, 6.787], [7.765, 8.786, 11.225], [1.895, 8.942, 5.694], [1.933, 5.551, 11.902], [9.952, 2.892, 6.658], [6.951, 3.549, 5.16], [3.434, 4.455, 7.069], [9.718, 8.455, 5.543], [8.378, 7.651, 6.078], [4.13, 2.57, 10.837], [2.391, 4.348, 12.866], [3.227, 8.516, 6.55], [7.507, 1.957, 12.304], [0.587, 5.139, 11.098], [9.867, 1.737, 13.129], [3.613, 6.975, 6.222], [7.044, 5.308, 13.316], [9.06, 3.658, 11.541], [6.135, 9.835, 6.152], [8.911, 5.889, 9.879], [0.512, 7.299, 8.988], [8.37, 9.813, 12.34], [0.296, 9.447, 7.749], [5.799, 5.492, 6.526], [6.18, 6.35, 12.441], [1.127, 9.852, 10.007], [1.804, 0.098, 21.981], [5.639, 8.852, 21.502], [6.699, 7.003, 19.74], [0.436, 0.102, 23.454], [1.582, 7.025, 19.922], [9.641, 1.848, 23.081], [1.804, 7.098, 21.98], [9.641, 8.846, 23.084], [4.466, 9.349, 14.471], [4.216, 6.527, 18.708], [6.552, 0.309, 15.321], [6.578, 5.084, 17.536], [5.684, 7.101, 23.46], [8.209, 0.139, 18.254], [8.496, 0.098, 23.509], [5.641, 5.298, 19.351], [2.916, 1.848, 21.697], [0.304, 5.58, 19.391], [4.302, 0.557, 18.785], [4.283, 3.591, 19.366], [0.437, 7.101, 23.454], [8.496, 3.598, 23.508], [4.388, 8.846, 23.085], [7.053, 7.098, 21.986], [4.529, 1.516, 13.859], [0.389, 5.354, 21.496], [5.914, 8.991, 16.043], [8.164, 1.848, 21.698], [2.603, 8.782, 18.765], [9.583, 7.308, 19.554], [8.105, 3.619, 17.523], [1.804, 3.598, 21.98], [2.74, 10.421, 17.604], [8.495, 7.097, 23.51], [5.684, 0.1, 23.458], [8.165, 5.349, 21.697], [6.886, 3.581, 19.813], [5.607, 1.909, 19.438], [8.167, 8.847, 21.698], [5.685, 3.6, 23.46], [4.388, 5.347, 23.086], [1.732, 5.316, 17.843], [3.57, 6.392, 15.825], [4.389, 1.847, 23.087], [5.325, 2.027, 15.88], [6.746, 7.254, 15.874], [0.39, 8.852, 21.497], [5.638, 5.353, 21.502], [4.308, 8.814, 17.136], [0.436, 3.599, 23.452], [3.244, 3.599, 23.508], [6.279, 3.337, 14.873], [1.62, 0.165, 19.91], [0.412, 1.635, 19.333], [1.894, 1.918, 17.887], [7.053, 0.097, 21.986], [6.879, 0.332, 19.839], [1.223, 3.588, 19.763], [0.491, 7.606, 17.389], [3.244, 0.098, 23.508], [2.656, 7.187, 17.443], [0.389, 1.853, 21.495], [2.917, 8.848, 21.694], [9.577, 10.386, 19.62], [9.64, 5.348, 23.082], [7.052, 3.598, 21.986], [5.638, 1.853, 21.502], [2.792, 3.656, 18.052], [10.332, 9.346, 14.891], [3.243, 7.098, 23.507], [0.488, 8.8, 19.358], [2.916, 5.348, 21.696], [9.205, 5.054, 18.308], [3.0, 5.743, 10.688], [9.217, 1.997, 18.199], [2.027, 8.794, 16.021], [8.119, 3.61, 13.807], [0.684, 10.223, 17.541], [6.741, 9.145, 17.905], [2.869, 2.376, 12.395], [10.559, 10.247, 13.084], [3.564, 0.766, 15.924], [4.129, 3.507, 16.566], [4.08, 0.025, 9.662], [6.592, 1.955, 17.575], [5.019, 8.717, 19.29], [7.168, 7.605, 12.154], [8.13, 7.136, 17.9], [6.452, 0.334, 13.1], [3.051, 7.629, 14.142], [8.794, 3.788, 15.768], [5.539, 5.451, 15.38]]}, "notes_on_the_results": {"known_limit": "Where our DFT code holds a lanthanide's 4f shell in the core, it uses pslibrary's PAW files with an added f projector. That projector was set by agreement with VASP, so a repeat in VASP isn't wholly independent. "}, "run_times": ["melt and quench of 2 cells with the learned potential PET-MAD, 64 runs (164 atoms): 2,358 to 5,002 s each on 4 vCPUs (AMD EPYC, Intel Xeon).", "r²SCAN relaxation in our DFT code, 128 runs (164 atoms): 153 to 1,364 s each on 16 vCPUs (AMD EPYC, Intel Xeon).", "HSE06 single point in our DFT code, 4 runs (164 atoms): 832 to 1,126 s each on 16 vCPUs (AMD EPYC, Intel Xeon)."]}